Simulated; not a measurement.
{"formula": "FeSiO3", "space_group": "C2/c", "property": "band gap and magnetic moments under pressure", "method": {"name": "r²SCAN+U (U = 2.5 eV on Fe), from cells of slightly less and more volume with the shape and atoms relaxed, at 0 K", "program": "dft", "known_error": "In our tests of r²SCAN on nine mostly stiff crystals without moments, the gap's dE/d ln V was on average 1.0 eV from the measured one and its dE/dP 7 meV per GPa, though a soft crystal's error per GPa can be many times that, and those tests say nothing of a magnet's slopes."}, "notes": ["The remaining notes are on the crystal's structure and ground state.", "The measured crystal that matches it was made under high pressure, and may be only metastable at normal pressure.", "In our tests on oxides, the gap in r²SCAN with a U missed measured ones by 0.5 eV on average, and was about as often too wide as too narrow.", "r²SCAN+U can choose the wrong magnetic order, or give one to a crystal that really has none."], "caution": "Some of these results are doubtful; see the notes after them.", "structure": {"cell": {"a": 9.73, "b": 9.161, "c": 5.284, "beta": 108.61}, "sites": [["Fe", "4e", 0, 0.0966, 0.25], ["Fe", "4e", 0, 0.7451, 0.25], ["Si", "8f", 0.1994, 0.4145, 0.2381], ["O", "8f", 0.1206, 0.2615, 0.1305], ["O", "8f", 0.1246, 0.0865, 0.6598], ["O", "8f", 0.145, 0.4715, 0.4844]], "relaxed_in": "r²SCAN+U (U = 2.5 eV on Fe)", "starting_structure": "a calculated one from the Materials Project"}, "values": {"gap_slope_with_pressure_meV_per_GPa": null, "gap_slope_with_log_volume_eV": null, "least_direct_gap_slope_with_log_volume_eV": null, "log_moment_slope_with_log_volume": null, "hydrostatic_bulk_modulus_GPa": null}, "ground_state": {"method": "r²SCAN+U", "program": "dft", "energy_above_hull_meV_per_atom": 3, "band_gap_eV": 2.6, "magnetic_order": "antiferromagnetic"}, "notes_on_the_results": {"notes": ["Under pressure the structure rearranges, with atoms moving by up to 0.17 Å, so the numbers that follow may be far off, and don't count as results. With 2% less and more volume (steps of 0.02 in ln V), and the shape and atoms relaxed, in the same magnetic order, the pressure changes by +0.33 and −1.89 GPa, which is a bulk modulus of 55.5 GPa. Each 1% of volume changes a by 0.32%, b by 0.37% and c by 0.76%, and the angles too. The r²SCAN+U gap changes by +6 meV when squeezed and by +24 meV when stretched. Those make no single slope. The squeezed side alone gives a dE/d ln V of −0.30 eV and the stretched side 1.20, and neither counts as a result. The least direct gap changes by +6 meV when squeezed and by +24 meV when stretched. Those make no single slope. The squeezed side alone gives a dE/d ln V of −0.31 eV and the stretched side 1.21, and neither counts as a result. The integral of the spin density's size, which is 0.80 μB per atom, changes by −0.03% when squeezed and by +0.03% when stretched, so d ln m/d ln V is 0.02.", "The remaining notes are on the crystal's structure and ground state.", "The crystal's relaxation moved far from the starting structure."]}, "run_times": {"this_property": ["r²SCAN+U relaxation in a fixed cell, 9 runs (40 atoms, 84 k-points, spin-polarised): from 45 s (2 steps) to 1.7 min (5 steps) on 16 vCPUs (AMD EPYC), summing to 12 min.", "r²SCAN+U single point with band energies, 3 runs (40 atoms, 84 k-points, bands at 57 k-points, spin-polarised): 46 to 67 s each on 16 vCPUs (AMD EPYC), summing to 2.9 min.", "Together these used 4.1 vCPU-hours."]}}